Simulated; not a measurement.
{"series": "the step X–H → bare X + H on a nearby anion (X is the site's own atom), at the dangling bonds in a stack of Si₃N₄ on the polar faces of Al₀.₂₅Ga₀.₇₅N", "what_changes": "the site", "about": "These values are gathered from the members' own records, and the series may have further members that aren't given here. A pair of members is compared in the methods that have both. The methods disagree on it if two put it in opposite orders, each by more than any stated margin, and it's otherwise too close to tell if one is within that margin. Signs are counted likewise. A percentage is null where the mean size is within the margin. Agreement between methods doesn't show that they're right.", "quantities": [{"quantity": "the barrier from the start, in eV", "methods_and_checks": ["Plane-wave PAW DFT, with waves that fade out about a cutoff of 510 eV and end at 561, the one k-point (¼, ¼, ¼) and 0.01 eV of Gaussian smearing. A learned potential proposed each route, and r²SCAN and HSE06 each relaxed its ends and its elastic band, unless a member's note says otherwise. The other hybrids are single points on HSE06's path, and the other functionals on r²SCAN's. Each member has its own lowest route, so the partner atoms can differ, as well as what the series changes. A route has a start and an end. Each is this route's own local minimum, with the reactants or the products side by side, and their lowest form can lie well under it. Against 10 measured activation energies of H₂'s reaction with dangling bonds and of the H's loss, with zero-point terms, HSE06 was 0.35 eV off on average (16% of their size). That missed our marks, but beat predicting no change between like cases. The others' mean misses were: HISS 0.36 eV (17%), r²SCAN 0.39 eV (18%). At the Si and Ge of a channel, its barriers counted from H₂ in the gas were on average 0.33 eV too low (21%), and its energies to free an H atom 0.48 eV too high (18%). Some of the measured barriers count from H₂ dissolved in the oxide, which could move that first error by 0.1 eV (6%) either way. Those are all in Si, SiGe, SiC or SiO₂, and no other material's, passivant's or step's energy was checked."], "members": [{"member": "a dangling bond on Al, backed by three N, at H159, 0.7 Å into the Al₀.₂₅Ga₀.₇₅N from interface 1, the metal face, (0001), of Al₀.₂₅Ga₀.₇₅N under Si₃N₄", "HSE06": 2.26, "HISS": 2.6, "r²SCAN": 2.25, "RPBE": 1.96}, {"member": "a dangling bond on Ga, backed by three N, at H160, 0.6 Å into the Al₀.₂₅Ga₀.₇₅N from interface 1, the metal face, (0001), of Al₀.₂₅Ga₀.₇₅N under Si₃N₄", "note": "In r²SCAN another route's end, with the products placed otherwise, lies 0.39 eV under this one's, so the barrier from there is that much higher."}, {"member": "a dangling bond on N, backed by three Ga, at H174, 0.9 Å into the Al₀.₂₅Ga₀.₇₅N from interface 2, the N face, (000-1), of Al₀.₂₅Ga₀.₇₅N under Si₃N₄", "HSE06": 0.46, "HISS": 0.58, "r²SCAN": 0.42, "RPBE": 0.32}, {"member": "a dangling bond on N, backed by two Al and one Ga, at H162, 0.8 Å into the Al₀.₂₅Ga₀.₇₅N from interface 2, the N face, (000-1), of Al₀.₂₅Ga₀.₇₅N under Si₃N₄", "HSE06": 0.88, "HISS": 1.07, "r²SCAN": 0.81, "RPBE": 0.63}, {"member": "a dangling bond on N, backed by two Ga and one Al, at H161, 1.0 Å into the Al₀.₂₅Ga₀.₇₅N from interface 2, the N face, (000-1), of Al₀.₂₅Ga₀.₇₅N under Si₃N₄", "note": "In HSE06 and r²SCAN the step between the relaxed ends differs from its name, as N14–Si204 also forms.", "HSE06": 0.71, "HISS": 0.86, "r²SCAN": 0.67, "RPBE": 0.53}, {"member": "a dangling bond on N, backed by two Ga and one Al, at H164, 0.8 Å into the Al₀.₂₅Ga₀.₇₅N from interface 2, the N face, (000-1), of Al₀.₂₅Ga₀.₇₅N under Si₃N₄", "HSE06": 1.86, "HISS": 2.14, "r²SCAN": 1.72, "RPBE": 1.43}, {"member": "a dangling bond on N, backed by two Si and one Al, at H154, 1.2 Å into the amorphous Si₃N₄ from interface 1, the metal face, (0001), of Al₀.₂₅Ga₀.₇₅N under Si₃N₄", "HSE06": 0.78, "HISS": 1.03, "r²SCAN": 0.7, "RPBE": 0.52}, {"member": "a dangling bond on N, backed by two Si and one Ga, at H156, 1.5 Å into the amorphous Si₃N₄ from interface 1, the metal face, (0001), of Al₀.₂₅Ga₀.₇₅N under Si₃N₄", "HSE06": 0.39, "HISS": 0.47, "r²SCAN": 0.35, "RPBE": 0.3}, {"member": "a dangling bond on N, backed by two Si and one Ga, at H158, 1.4 Å into the amorphous Si₃N₄ from interface 1, the metal face, (0001), of Al₀.₂₅Ga₀.₇₅N under Si₃N₄"}, {"member": "a dangling bond on N, backed by two Si, at H180, 4.8 Å into the amorphous Si₃N₄ from interface 2, the N face, (000-1), of Al₀.₂₅Ga₀.₇₅N under Si₃N₄", "HSE06": 0.19, "HISS": 0.28, "r²SCAN": 0.15, "RPBE": 0.09}, {"member": "a dangling bond on N, backed by two Si, at H186, 2.7 Å into the amorphous Si₃N₄ from interface 1, the metal face, (0001), of Al₀.₂₅Ga₀.₇₅N under Si₃N₄", "HSE06": 1.02, "HISS": 1.15, "r²SCAN": 0.98, "RPBE": 0.89}, {"member": "a dangling bond on Si, backed by three N, at H166, 5.1 Å into the amorphous Si₃N₄ from interface 2, the N face, (000-1), of Al₀.₂₅Ga₀.₇₅N under Si₃N₄", "HSE06": 2.1, "HISS": 2.36, "r²SCAN": 2.08, "RPBE": 1.89}, {"member": "a dangling bond on Si, backed by three N, at H168, 1.0 Å into the amorphous Si₃N₄ from interface 2, the N face, (000-1), of Al₀.₂₅Ga₀.₇₅N under Si₃N₄"}]}, {"quantity": "the reverse barrier, in eV", "methods_and_checks": ["Plane-wave PAW DFT, with waves that fade out about a cutoff of 510 eV and end at 561, the one k-point (¼, ¼, ¼) and 0.01 eV of Gaussian smearing. A learned potential proposed each route, and r²SCAN and HSE06 each relaxed its ends and its elastic band, unless a member's note says otherwise. The other hybrids are single points on HSE06's path, and the other functionals on r²SCAN's. Each member has its own lowest route, so the partner atoms can differ, as well as what the series changes. A route has a start and an end. Each is this route's own local minimum, with the reactants or the products side by side, and their lowest form can lie well under it. Against 10 measured activation energies of H₂'s reaction with dangling bonds and of the H's loss, with zero-point terms, HSE06 was 0.35 eV off on average (16% of their size). That missed our marks, but beat predicting no change between like cases. The others' mean misses were: HISS 0.36 eV (17%), r²SCAN 0.39 eV (18%). At the Si and Ge of a channel, its barriers counted from H₂ in the gas were on average 0.33 eV too low (21%), and its energies to free an H atom 0.48 eV too high (18%). Some of the measured barriers count from H₂ dissolved in the oxide, which could move that first error by 0.1 eV (6%) either way. Those are all in Si, SiGe, SiC or SiO₂, and no other material's, passivant's or step's energy was checked."], "members": [{"member": "a dangling bond on Al, backed by three N, at H159, 0.7 Å into the Al₀.₂₅Ga₀.₇₅N from interface 1, the metal face, (0001), of Al₀.₂₅Ga₀.₇₅N under Si₃N₄", "HSE06": 0.1, "HISS": 0.14, "r²SCAN": 0.06, "RPBE": 0.04}, {"member": "a dangling bond on Ga, backed by three N, at H160, 0.6 Å into the Al₀.₂₅Ga₀.₇₅N from interface 1, the metal face, (0001), of Al₀.₂₅Ga₀.₇₅N under Si₃N₄", "note": "In r²SCAN another route's end, with the products placed otherwise, lies 0.39 eV under this one's, so the barrier from there is that much higher.", "HSE06": 0.94, "HISS": 0.94, "r²SCAN": 0.83, "RPBE": 1.0}, {"member": "a dangling bond on N, backed by three Ga, at H174, 0.9 Å into the Al₀.₂₅Ga₀.₇₅N from interface 2, the N face, (000-1), of Al₀.₂₅Ga₀.₇₅N under Si₃N₄", "HSE06": 0.34, "HISS": 0.46, "r²SCAN": 0.31, "RPBE": 0.22}, {"member": "a dangling bond on N, backed by two Al and one Ga, at H162, 0.8 Å into the Al₀.₂₅Ga₀.₇₅N from interface 2, the N face, (000-1), of Al₀.₂₅Ga₀.₇₅N under Si₃N₄", "HSE06": 0.81, "HISS": 1.0, "r²SCAN": 0.75, "RPBE": 0.55}, {"member": "a dangling bond on N, backed by two Ga and one Al, at H161, 1.0 Å into the Al₀.₂₅Ga₀.₇₅N from interface 2, the N face, (000-1), of Al₀.₂₅Ga₀.₇₅N under Si₃N₄", "note": "In HSE06 and r²SCAN the step between the relaxed ends differs from its name, as N14–Si204 also forms.", "HSE06": 1.24, "HISS": 1.25, "r²SCAN": 1.23}, {"member": "a dangling bond on N, backed by two Ga and one Al, at H164, 0.8 Å into the Al₀.₂₅Ga₀.₇₅N from interface 2, the N face, (000-1), of Al₀.₂₅Ga₀.₇₅N under Si₃N₄", "HSE06": 0.92, "HISS": 1.2, "r²SCAN": 0.84, "RPBE": 0.5}, {"member": "a dangling bond on N, backed by two Si and one Al, at H154, 1.2 Å into the amorphous Si₃N₄ from interface 1, the metal face, (0001), of Al₀.₂₅Ga₀.₇₅N under Si₃N₄", "HSE06": 0.83, "HISS": 1.02, "r²SCAN": 0.76, "RPBE": 0.61}, {"member": "a dangling bond on N, backed by two Si and one Ga, at H156, 1.5 Å into the amorphous Si₃N₄ from interface 1, the metal face, (0001), of Al₀.₂₅Ga₀.₇₅N under Si₃N₄", "HSE06": 0.27, "HISS": 0.37, "r²SCAN": 0.25, "RPBE": 0.18}, {"member": "a dangling bond on N, backed by two Si and one Ga, at H158, 1.4 Å into the amorphous Si₃N₄ from interface 1, the metal face, (0001), of Al₀.₂₅Ga₀.₇₅N under Si₃N₄", "HSE06": 0.35, "HISS": 0.49, "r²SCAN": 0.3, "RPBE": 0.18}, {"member": "a dangling bond on N, backed by two Si, at H180, 4.8 Å into the amorphous Si₃N₄ from interface 2, the N face, (000-1), of Al₀.₂₅Ga₀.₇₅N under Si₃N₄", "HSE06": 0.38, "HISS": 0.49, "r²SCAN": 0.34, "RPBE": 0.25}, {"member": "a dangling bond on N, backed by two Si, at H186, 2.7 Å into the amorphous Si₃N₄ from interface 1, the metal face, (0001), of Al₀.₂₅Ga₀.₇₅N under Si₃N₄", "HSE06": 0.24, "HISS": 0.31, "r²SCAN": 0.23, "RPBE": 0.17}, {"member": "a dangling bond on Si, backed by three N, at H166, 5.1 Å into the amorphous Si₃N₄ from interface 2, the N face, (000-1), of Al₀.₂₅Ga₀.₇₅N under Si₃N₄", "HSE06": 0.69, "HISS": 0.76, "r²SCAN": 0.62, "RPBE": 0.66}, {"member": "a dangling bond on Si, backed by three N, at H168, 1.0 Å into the amorphous Si₃N₄ from interface 2, the N face, (000-1), of Al₀.₂₅Ga₀.₇₅N under Si₃N₄", "HSE06": 1.37, "HISS": 1.39, "r²SCAN": 1.2, "RPBE": 1.35}]}, {"quantity": "the reaction energy, in eV", "methods_and_checks": ["Plane-wave PAW DFT, with waves that fade out about a cutoff of 510 eV and end at 561, the one k-point (¼, ¼, ¼) and 0.01 eV of Gaussian smearing. A learned potential proposed each route, and r²SCAN and HSE06 each relaxed its ends and its elastic band, unless a member's note says otherwise. The other hybrids are single points on HSE06's path, and the other functionals on r²SCAN's. Each member has its own lowest route, so the partner atoms can differ, as well as what the series changes. A route has a start and an end. Each is this route's own local minimum, with the reactants or the products side by side, and their lowest form can lie well under it. Against 10 measured activation energies of H₂'s reaction with dangling bonds and of the H's loss, with zero-point terms, HSE06 was 0.35 eV off on average (16% of their size). That missed our marks, but beat predicting no change between like cases. The others' mean misses were: HISS 0.36 eV (17%), r²SCAN 0.39 eV (18%). At the Si and Ge of a channel, its barriers counted from H₂ in the gas were on average 0.33 eV too low (21%), and its energies to free an H atom 0.48 eV too high (18%). Some of the measured barriers count from H₂ dissolved in the oxide, which could move that first error by 0.1 eV (6%) either way. Those are all in Si, SiGe, SiC or SiO₂, and no other material's, passivant's or step's energy was checked."], "members": [{"member": "a dangling bond on Al, backed by three N, at H159, 0.7 Å into the Al₀.₂₅Ga₀.₇₅N from interface 1, the metal face, (0001), of Al₀.₂₅Ga₀.₇₅N under Si₃N₄", "HSE06": 2.16, "r²SCAN": 2.19, "RPBE": 1.92}, {"member": "a dangling bond on Ga, backed by three N, at H160, 0.6 Å into the Al₀.₂₅Ga₀.₇₅N from interface 1, the metal face, (0001), of Al₀.₂₅Ga₀.₇₅N under Si₃N₄", "note": "In r²SCAN another route's end, with the products placed otherwise, lies 0.39 eV under this one's, so the barrier from there is that much higher.", "HSE06": 1.69, "HISS": 1.87, "r²SCAN": 1.71, "RPBE": 1.46}, {"member": "a dangling bond on N, backed by three Ga, at H174, 0.9 Å into the Al₀.₂₅Ga₀.₇₅N from interface 2, the N face, (000-1), of Al₀.₂₅Ga₀.₇₅N under Si₃N₄", "HSE06": 0.12, "HISS": 0.13, "r²SCAN": 0.11, "RPBE": 0.1}, {"member": "a dangling bond on N, backed by two Al and one Ga, at H162, 0.8 Å into the Al₀.₂₅Ga₀.₇₅N from interface 2, the N face, (000-1), of Al₀.₂₅Ga₀.₇₅N under Si₃N₄", "HSE06": 0.07, "HISS": 0.08, "r²SCAN": 0.06, "RPBE": 0.08}, {"member": "a dangling bond on N, backed by two Ga and one Al, at H161, 1.0 Å into the Al₀.₂₅Ga₀.₇₅N from interface 2, the N face, (000-1), of Al₀.₂₅Ga₀.₇₅N under Si₃N₄", "note": "In HSE06 and r²SCAN the step between the relaxed ends differs from its name, as N14–Si204 also forms.", "HSE06": -0.54, "HISS": -0.39, "r²SCAN": -0.57, "RPBE": -0.81}, {"member": "a dangling bond on N, backed by two Ga and one Al, at H164, 0.8 Å into the Al₀.₂₅Ga₀.₇₅N from interface 2, the N face, (000-1), of Al₀.₂₅Ga₀.₇₅N under Si₃N₄", "HSE06": 0.94, "HISS": 0.95, "r²SCAN": 0.88, "RPBE": 0.93}, {"member": "a dangling bond on N, backed by two Si and one Al, at H154, 1.2 Å into the amorphous Si₃N₄ from interface 1, the metal face, (0001), of Al₀.₂₅Ga₀.₇₅N under Si₃N₄", "HSE06": -0.05, "HISS": 0.01, "r²SCAN": -0.05, "RPBE": -0.1}, {"member": "a dangling bond on N, backed by two Si and one Ga, at H156, 1.5 Å into the amorphous Si₃N₄ from interface 1, the metal face, (0001), of Al₀.₂₅Ga₀.₇₅N under Si₃N₄", "HSE06": 0.11, "HISS": 0.11, "r²SCAN": 0.1, "RPBE": 0.12}, {"member": "a dangling bond on N, backed by two Si and one Ga, at H158, 1.4 Å into the amorphous Si₃N₄ from interface 1, the metal face, (0001), of Al₀.₂₅Ga₀.₇₅N under Si₃N₄", "HSE06": 0.98, "HISS": 1.01, "r²SCAN": 0.99, "RPBE": 0.96}, {"member": "a dangling bond on N, backed by two Si, at H180, 4.8 Å into the amorphous Si₃N₄ from interface 2, the N face, (000-1), of Al₀.₂₅Ga₀.₇₅N under Si₃N₄", "HSE06": -0.2, "HISS": -0.21, "r²SCAN": -0.19, "RPBE": -0.16}, {"member": "a dangling bond on N, backed by two Si, at H186, 2.7 Å into the amorphous Si₃N₄ from interface 1, the metal face, (0001), of Al₀.₂₅Ga₀.₇₅N under Si₃N₄", "HSE06": 0.78, "HISS": 0.84, "r²SCAN": 0.75, "RPBE": 0.72}, {"member": "a dangling bond on Si, backed by three N, at H166, 5.1 Å into the amorphous Si₃N₄ from interface 2, the N face, (000-1), of Al₀.₂₅Ga₀.₇₅N under Si₃N₄", "HSE06": 1.41, "HISS": 1.59, "r²SCAN": 1.46, "RPBE": 1.24}, {"member": "a dangling bond on Si, backed by three N, at H168, 1.0 Å into the amorphous Si₃N₄ from interface 2, the N face, (000-1), of Al₀.₂₅Ga₀.₇₅N under Si₃N₄", "HSE06": 1.51, "HISS": 1.75, "r²SCAN": 1.6}]}, {"quantity": "the top's height over the separated reactants, with the site neutral, any molecule in the gas and any carrier at the band edge of Al₀.₂₅Ga₀.₇₅N, in eV", "methods_and_checks": ["Plane-wave PAW DFT, with waves that fade out about a cutoff of 510 eV and end at 561, the one k-point (¼, ¼, ¼) and 0.01 eV of Gaussian smearing. A learned potential proposed each route, and r²SCAN and HSE06 each relaxed its ends and its elastic band, unless a member's note says otherwise. The other hybrids are single points on HSE06's path, and the other functionals on r²SCAN's. Each member has its own lowest route, so the partner atoms can differ, as well as what the series changes. A route has a start and an end. Each is this route's own local minimum, with the reactants or the products side by side, and their lowest form can lie well under it. Against 10 measured activation energies of H₂'s reaction with dangling bonds and of the H's loss, with zero-point terms, HSE06 was 0.35 eV off on average (16% of their size). That missed our marks, but beat predicting no change between like cases. The others' mean misses were: HISS 0.36 eV (17%), r²SCAN 0.39 eV (18%). At the Si and Ge of a channel, its barriers counted from H₂ in the gas were on average 0.33 eV too low (21%), and its energies to free an H atom 0.48 eV too high (18%). Some of the measured barriers count from H₂ dissolved in the oxide, which could move that first error by 0.1 eV (6%) either way. Those are all in Si, SiGe, SiC or SiO₂, and no other material's, passivant's or step's energy was checked."], "members": [{"member": "a dangling bond on Al, backed by three N, at H159, 0.7 Å into the Al₀.₂₅Ga₀.₇₅N from interface 1, the metal face, (0001), of Al₀.₂₅Ga₀.₇₅N under Si₃N₄", "HSE06": 2.26, "HISS": 2.6, "r²SCAN": 2.25, "RPBE": 1.96}, {"member": "a dangling bond on Ga, backed by three N, at H160, 0.6 Å into the Al₀.₂₅Ga₀.₇₅N from interface 1, the metal face, (0001), of Al₀.₂₅Ga₀.₇₅N under Si₃N₄", "note": "In r²SCAN another route's end, with the products placed otherwise, lies 0.39 eV under this one's, so the barrier from there is that much higher."}, {"member": "a dangling bond on N, backed by three Ga, at H174, 0.9 Å into the Al₀.₂₅Ga₀.₇₅N from interface 2, the N face, (000-1), of Al₀.₂₅Ga₀.₇₅N under Si₃N₄", "HSE06": 0.46, "HISS": 0.58, "r²SCAN": 0.42, "RPBE": 0.32}, {"member": "a dangling bond on N, backed by two Al and one Ga, at H162, 0.8 Å into the Al₀.₂₅Ga₀.₇₅N from interface 2, the N face, (000-1), of Al₀.₂₅Ga₀.₇₅N under Si₃N₄", "HSE06": 0.88, "HISS": 1.07, "r²SCAN": 0.81, "RPBE": 0.63}, {"member": "a dangling bond on N, backed by two Ga and one Al, at H161, 1.0 Å into the Al₀.₂₅Ga₀.₇₅N from interface 2, the N face, (000-1), of Al₀.₂₅Ga₀.₇₅N under Si₃N₄", "note": "In HSE06 and r²SCAN the step between the relaxed ends differs from its name, as N14–Si204 also forms.", "HSE06": 0.71, "HISS": 0.86, "r²SCAN": 0.67, "RPBE": 0.53}, {"member": "a dangling bond on N, backed by two Ga and one Al, at H164, 0.8 Å into the Al₀.₂₅Ga₀.₇₅N from interface 2, the N face, (000-1), of Al₀.₂₅Ga₀.₇₅N under Si₃N₄", "HSE06": 1.86, "HISS": 2.14, "r²SCAN": 1.72, "RPBE": 1.43}, {"member": "a dangling bond on N, backed by two Si and one Al, at H154, 1.2 Å into the amorphous Si₃N₄ from interface 1, the metal face, (0001), of Al₀.₂₅Ga₀.₇₅N under Si₃N₄", "HSE06": 0.78, "HISS": 1.03, "r²SCAN": 0.7, "RPBE": 0.52}, {"member": "a dangling bond on N, backed by two Si and one Ga, at H156, 1.5 Å into the amorphous Si₃N₄ from interface 1, the metal face, (0001), of Al₀.₂₅Ga₀.₇₅N under Si₃N₄", "HSE06": 0.39, "HISS": 0.47, "r²SCAN": 0.35, "RPBE": 0.3}, {"member": "a dangling bond on N, backed by two Si and one Ga, at H158, 1.4 Å into the amorphous Si₃N₄ from interface 1, the metal face, (0001), of Al₀.₂₅Ga₀.₇₅N under Si₃N₄"}, {"member": "a dangling bond on N, backed by two Si, at H180, 4.8 Å into the amorphous Si₃N₄ from interface 2, the N face, (000-1), of Al₀.₂₅Ga₀.₇₅N under Si₃N₄", "HSE06": 0.45, "HISS": 0.51, "r²SCAN": 0.41, "RPBE": 0.45}, {"member": "a dangling bond on N, backed by two Si, at H186, 2.7 Å into the amorphous Si₃N₄ from interface 1, the metal face, (0001), of Al₀.₂₅Ga₀.₇₅N under Si₃N₄", "HSE06": 1.02, "HISS": 1.15, "r²SCAN": 0.98, "RPBE": 0.9}, {"member": "a dangling bond on Si, backed by three N, at H166, 5.1 Å into the amorphous Si₃N₄ from interface 2, the N face, (000-1), of Al₀.₂₅Ga₀.₇₅N under Si₃N₄", "HSE06": 2.1, "HISS": 2.36, "r²SCAN": 2.08, "RPBE": 1.89}, {"member": "a dangling bond on Si, backed by three N, at H168, 1.0 Å into the amorphous Si₃N₄ from interface 2, the N face, (000-1), of Al₀.₂₅Ga₀.₇₅N under Si₃N₄"}]}]}